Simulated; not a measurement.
{"formula": "Ca2Al5", "space_group": "C2/m", "property": "electric field gradients and quadrupole couplings", "method": {"name": "r²SCAN", "program": "dft", "known_error": "In our tests on 74 crystals, 83 quadrupole couplings of various elements lay typically 10% from the measured ones, and within 25% four times in five, though small ones can be far off."}, "notes": ["The gradients are for atoms at rest. Vzz is the tensor's principal value of largest size. A coupling is the size of eQVzz/h, for the isotope's tabulated quadrupole moment Q (Stone, IAEA, INDC(NDS)-0833, 2021). A site's number counts its element's sites in the structure's order."], "caution": "Some of these results are doubtful; see the notes after them.", "structure": {"cell": {"a": 11.134, "b": 4.382, "c": 6.913, "beta": 116.1}, "sites": [["Ca", "4i", 0.3494, 0, 0.223], ["Al", "2a", 0, 0, 0], ["Al", "4i", 0.0917, 0, 0.4258], ["Al", "4i", 0.351, 0, 0.7412]], "relaxed_in": "r²SCAN", "starting_structure": "a calculated one from the Alexandria database"}, "values": {"sites": {"Ca": {"Vzz_1e21_V_per_m2": 0.47, "asymmetry": 0.03, "isotope": "43Ca", "quadrupole_coupling_size_MHz": 0.464, "highest_NQR_line_MHz": 0.099}, "Al1": {"Vzz_1e21_V_per_m2": -1.48, "asymmetry": 0.54, "Vzz_axis": "at 43° to its shortest bond (to Al)", "isotope": "27Al", "quadrupole_coupling_size_MHz": 5.25, "highest_NQR_line_MHz": 1.5}, "Al2": {"Vzz_1e21_V_per_m2": 0.64, "asymmetry": 0.71, "Vzz_axis": "at 38° to its shortest bond (to Al)", "isotope": "27Al", "quadrupole_coupling_size_MHz": 2.28, "highest_NQR_line_MHz": 0.632}, "Al3": {"Vzz_1e21_V_per_m2": -1.55, "asymmetry": 0.95, "Vzz_axis": "at 57° to its shortest bond (to Al)", "isotope": "27Al", "quadrupole_coupling_size_MHz": 5.49, "highest_NQR_line_MHz": 1.46}}}, "ground_state": {"method": "r²SCAN", "program": "dft", "energy_above_hull_meV_per_atom": 43, "magnetic_order": "none"}, "notes_on_the_results": {"notes": ["By Löwdin's projections, Al1's p orbital along the axis of Vzz holds 0.88 electrons, and the two across it 0.73 each on average; Al2's p orbital along the axis of Vzz holds 0.76 electrons, and the two across it 0.77 each on average; Al3's p orbital along the axis of Vzz holds 0.89 electrons, and the two across it 0.70 each on average. These counts move charge from anions to cations, so they compare only between sites with like neighbours, and to about 0.03 electron. In our tests an imbalance of under 0.2 electron followed the gradient poorly.", "At Ca, a coarser mesh of k-points may change the gradient by up to a quarter, or by 0.04 × 10²¹ V/m² where it is small.", "Where the asymmetry is near 1, Vzz's sign and axis say little."]}, "run_times": {"this_property": ["r²SCAN single point with electric field gradients, 2 runs (7 atoms): 8 s (1,323 k-points) and 14 s (2,800 k-points) on 16 vCPUs (AMD EPYC).", "r²SCAN single point (7 atoms, 576 k-points): 18 s on 4 vCPUs (AMD EPYC).", "Together these used 7.1 vCPU-minutes."]}}